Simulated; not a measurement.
{"formula": "PuIr2", "space_group": "Fd-3m", "property": "vacancy", "of": {"defect": "Pu vacancy", "charge": 0}, "method": {"name": "r²SCAN supercell, relaxed in a fixed cell", "program": "dft", "known_error": "In 25 pure metals the vacancy's energy was 0.3 eV from the measured one on average and up to 1.1 eV off; no alloy or metallic compound was checked, and of magnetic compounds only two oxides, whose O vacancies were 0.3 and 0.9 eV too high."}, "notes": ["The values leave out spin–orbit coupling.", "The remaining notes are on the crystal's structure and ground state.", "A partly filled 5f shell has several states in r²SCAN, and a calculation can end in one that is up to 0.1 eV per atom above the lowest, with another gap and another ranking of the magnetic orders. In our tests, r²SCAN's volumes for metals with moments on plutonium ran from 6% too small to 10% too large.", "The ground state's moments on plutonium are the spins alone, without the orbital moments that spin–orbit coupling brings. The real moments on plutonium, and their order, may be quite different, and in many such metals they vanish.", "DFT can miss strong correlation in the 5f bands of plutonium, so the real states at the Fermi level may be quite different.", "r²SCAN can give a metal moments that are too large, or that the real one lacks, and can choose the wrong order."], "caution": "The crystal's structure or ground state is in some doubt; see the notes after the results.", "structure": {"origin_choice": 2, "cell": {"a": 7.562}, "sites": [["Pu", "8a", 0.125, 0.125, 0.125], ["Ir", "16d", 0.5, 0.5, 0.5]], "relaxed_in": "r²SCAN", "starting_structure": "a measured one from the Crystallography Open Database"}, "values": {"formation_energy_with_its_atom_put_in_its_element_eV": null, "element_as": null, "change_of_net_moment_muB": null}, "ground_state": {"method": "r²SCAN", "program": "dft", "energy_above_hull_meV_per_atom": 0, "magnetic_order": "antiferromagnetic"}, "notes_on_the_results": {"notes": ["Its energy isn't settled. Its run on the final, finer k-points didn't finish, which leaves only its energy on the relaxation's. In a supercell of 48 atoms that repeats every 10.7 Å, the calculation gave 2.85 eV for the vacancy, against distorted δ-Pu (space group I4/mmm, not its usual form, antiferromagnetic in r²SCAN, unlike the real metal). The vacancy is set against the supercell relaxed without it, which lies 0.02 eV above the undistorted crystal. The cell's net moment changed by 4.82 μB. A lone vacancy's energy in this crystal may be very different, so nothing here counts as a value. A learned potential (PET-OMat) gave DFT its first guess.", "The remaining notes are on the crystal's structure and ground state.", "In its magnetic order, a distortion strains the crystal by up to 0.6%, which is averaged out in the structure that is given."]}, "run_times": {"this_property": ["The learned potential PET-OMat, relaxations of a supercell with a vacancy (47 atoms, 1 defect position): 28 s on 16 vCPUs (Intel Xeon).", "r²SCAN relaxation in a fixed cell, with its SCF unconverged (47 atoms, 16 k-points, spin-polarised): 10 min on 16 vCPUs (Intel Xeon).", "r²SCAN relaxation in a fixed cell, 3 runs (16 k-points, spin-polarised): from 15 min (47 atoms, 6 steps) to 82 min (47 atoms, 5 steps) on 16 vCPUs, summing to 2.1 h.", "r²SCAN single point, 3 runs (spin-polarised): from 42 s (12 atoms, 864 k-points) to 19 min (47 atoms, 16 k-points) on 16 vCPUs (AMD EPYC), summing to 37 min.", "r²SCAN single point (12 atoms, 64 k-points, spin-polarised): 22 s on 4 vCPUs (AMD EPYC).", "r²SCAN single point, with its SCF unconverged, 4 runs (47 atoms, 6×6×6 k-mesh, spin-polarised): 78 min to 2.2 h each on 16 vCPUs, summing to 7.5 h.", "r²SCAN single point, out of memory, 2 runs (47 atoms, 6×6×6 k-mesh, spin-polarised): 2 s each on 32 vCPUs (Intel Xeon).", "Together these used 166 vCPU-hours.", "Its runs, timed or not, include those on the perfect crystal, but not any shared ones behind its element's energy."]}}